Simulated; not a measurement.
{"formula": "KSbClF3", "space_group": "Pbca", "property": "Mössbauer parameters", "of": {"nucleus": "121Sb"}, "method": {"name": "r²SCAN", "program": "dft", "known_error": "In our tests its isomer shifts missed 16 measured ones by 0.5 mm/s on average, and its quadrupole couplings missed 83 measured ones of various elements, three of them Sb's, by 10% in the median."}, "notes": ["The parameters are for atoms at rest. Velocities are for the γ ray of 37.13 keV. The coupling is eQVzz, for the ground level's tabulated quadrupole moment Q of −543 mb (Stone, IAEA, INDC(NDS)-0833, 2021).", "The isomer shift is against InSb, from the density at the nucleus by a straight line that is fitted to the measured shifts of 16 sites. In our tests that line put InSb itself at +0.47 mm/s, and not at zero. How well it ranks similar crystals hasn't been tested.", "Spin–orbit coupling is left out, which can move the gradients at and beside Sb. In our tests it moved some heavy elements' by next to nothing, and Bi's in Bi₂Se₃ by over half.", "The remaining notes are on the crystal's structure and ground state.", "The gap of a halide in r²SCAN is typically 25 to 35% too narrow, by our tests.", "With spin–orbit coupling a gap in r²SCAN is usually too narrow, so it needn't be nearer the real one than the gap without."], "caution": "The crystal's structure or ground state is in some doubt; see the notes after the results.", "values": {"sites": {"Sb": {"isomer_shift_mm_per_s": -5.93, "quadrupole_coupling_mm_per_s": 15.33, "Vzz_1e21_V_per_m2": -35.0, "asymmetry": 0.07, "Vzz_axis": "at 52° to its shortest bond (to F)"}}}, "structure": {"cell": {"a": 7.997, "b": 8.076, "c": 14.715}, "sites": [["K", "8c", 0.1814, 0.1964, 0.059], ["Sb", "8c", 0.1287, 0.0036, 0.3246], ["Cl", "8c", 0.0165, 0.1304, 0.8554], ["F", "8c", 0.1096, 0.7332, 0.8535], ["F", "8c", 0.1131, 0.4972, 0.1505], ["F", "8c", 0.1629, 0.0342, 0.4553]], "relaxed_in": "r²SCAN", "starting_structure": "a calculated one from the Materials Project"}, "ground_state": {"method": "r²SCAN", "program": "dft", "energy_above_hull_meV_per_atom": 0, "magnetic_order": "none"}, "notes_on_the_results": {"notes": ["By Löwdin's projections, Sb's valence shell holds 1.77 s and 1.60 p electrons, of which the p orbital along the axis of Vzz holds 0.68 electrons, and the two across it 0.46 each on average. These counts move charge from anions to cations, so they compare only between sites with like neighbours, and to about 0.03 electron. In our tests such counts followed large changes of a gradient, but not always those of about 10%. In a few test crystals an s electron was worth about −19 mm/s of shift, and a p electron +1.", "The remaining notes are on the crystal's structure and ground state.", "The ground state's band edges weren't searched for again with spin–orbit coupling, so its gap with that may be too wide."]}, "run_times": {"this_property": ["r²SCAN single point with electric field gradients (48 atoms, 48 k-points): 24 s on 16 vCPUs (AMD EPYC).", "r²SCAN single point (48 atoms, 48 k-points): 43 s on 16 vCPUs (AMD EPYC).", "Together these used 18 vCPU-minutes."]}}